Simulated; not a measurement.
{"formula": "AgZnAsO4", "space_group": "I-4", "property": "point defect", "of": {"defect": "Li on Zn's site"}, "method": {"name": "HSE06 supercell at one k-point, with the atoms held where r²SCAN left them after a search in PBEsol, and corrected for its size", "program": "VASP 6.6.1, with our DFT code for the band gap and the permittivities, and pydefect 0.10.1 for the correction", "known_error": "Only two deep acceptors' levels were checked, which were 0.06 and 0.13 eV deeper than measured; it binds localised holes less deeply than our study in r²SCAN, by up to 2 eV in the widest gaps."}, "notes": ["Charges from +1 to −1 were calculated, in a supercell of 56 atoms whose images lie 10.1 Å apart. There, at one mean-value k-point, away from Γ, VASP relaxed eleven defect structures with PBEsol, and then, with r²SCAN, the best at each charge that the defect held. A relaxation stops, often at its first step in the second functional, once it is predicted to gain under 4 meV more in the first or 8 meV in the second, and that gain is counted. One that runs out of steps may have up to 50 meV left. The size correction (after Kumagai and Oba) uses a static permittivity of 7.1 to 8.9 by axis.", "Only the nearest neighbours are listed, so longer bonds may be left out.", "The remaining notes are on the crystal's structure and ground state.", "r²SCAN puts Cu's and Ag's filled d levels too high, so such a compound's gap is typically 0.8 to 1.5 eV too narrow, and can close."], "caution": "Some of these results are doubtful; see the notes after them.", "structure": {"cell": {"a": 5.048, "c": 8.002}, "sites": [["Ag", "2a", 0, 0, 0], ["Zn", "2c", 0, 0.5, 0.25], ["As", "2b", 0, 0, 0.5], ["O", "8g", 0.1661, 0.2216, 0.3805]], "relaxed_in": "r²SCAN", "starting_structure": "a calculated one from the Alexandria database"}, "values": {"host_band_gap_eV": 2.8, "stable_charges": [0, -1], "further_charges_may_be_stable": true, "transition_levels": [{"charges": "0/-1", "above_valence_band_eV": 0.72, "below_conduction_band_eV": 2.09}]}, "ground_state": {"method": "r²SCAN", "program": "our DFT code", "energy_above_hull_meV_per_atom": 19, "magnetic_order": "none"}, "notes_on_the_results": {"notes": ["VASP then ran HSE06 on two of the defect's structures and on the perfect cell, with the atoms held. Those are the states that were stable in r²SCAN or might become so, and the hybrid hasn't tested any other charge. The valence-band top is the perfect cell's highest level, moved by r²SCAN's step from its k-point to the true top, and the gap of 2.8 eV is HSE06's by our DFT code.", "As the Fermi level rises through the gap, the defect's charge goes from 0 to −1. (0/−1) lies 0.72 eV above the valence-band top and 2.09 eV below the conduction-band bottom. No positive state was found to be stable in the gap (but no starting structure put a second hole into the first one's distortion).", "Counting from the valence-band top, the study from r²SCAN's energies, in the same gap, has (0/−1) at 1.33 eV. That study's energy at a charge of 0 isn't plain r²SCAN's, whose self-interaction tends to spread a carrier. The trapped hole's energy is taken from its orbital, as calculated in the same structure without that carrier.", "At a charge of −1, it has 4 O at 1.89 to 1.92 Å, where Zn had 4 O at 1.94 Å. At a charge of 0, with one unpaired electron and 48% of the atoms' spin on one Ag, it has 4 O at 1.86 to 1.95 Å, where Zn had 4 O at 1.94 Å.", "With self-interaction taken out, the study in r²SCAN traps a hole 1.33 eV from the valence-band top, at a charge of 0. Methods can differ by half an eV or more on such a carrier, even on one structure.", "HSE06 often makes so wide a gap too narrow, by a few tenths of an eV or, in the widest, by over 2 eV, so levels may lie further from one edge or both than is given, and one just inside the true gap may be missed."]}, "run_times": {"this_property": ["Our DFT code, r²SCAN single point (7 atoms, 5×5×5 k-mesh): 6 s on 4 vCPUs (Intel Xeon).", "Our DFT code, HSE06 single point with band energies (7 atoms, 6×6×6 k-mesh, bands at 1 k-point): 33 s on 16 vCPUs (Intel Xeon).", "Our DFT code, r²SCAN single point with band energies (7 atoms, 6×6×6 k-mesh, bands at 4 k-points): 8 s on 4 vCPUs (Intel Xeon).", "Our DFT code, r²SCAN DFPT Γ-point phonons, permittivity and Born charges with their ground state (7 atoms, 144 k-points, further k-points of its own for the field's response): 30 s on 16 vCPUs (AMD EPYC).", "pydefect, finite-size charge corrections, 15 runs: 1 to 3 s each on 4 vCPUs (AMD EPYC), summing to 36 s.", "Its runs, timed or not, include those on the perfect crystal, and the semilocal search for the defect's structures."]}}